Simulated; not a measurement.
{"formula": "ScNiRhIr", "space_group": "Pmmm", "property": "optical response and colour of a metal", "method": {"name": "r²SCAN", "program": "dft", "known_error": "In our tests on 21 metals, its reflectance near 633 nm missed the measured one by 4 percentage points in the median, but by 19 to 28 in copper, TiN and AuAl₂, and in an earlier test by 38 in VN."}, "notes": ["The spectrum is that of independent particles, without local fields or spin–orbit coupling. The free electrons' damping isn't calculated, but taken as 0.1 eV. The transitions between bands are smeared by 0.1 eV, and their lifetimes, which would smooth peaks and dips, are left out.", "A reflectance is a flat surface's at normal incidence, and the colour is that of its mirror reflection in daylight. They and ε are means over polarisations. The film is free-standing and has that mean ε, and the sunlight is AM1.5G. The sphere is far smaller than the wavelength, and a value for a range is a mean over photon energy. The dip is the lowest clear local minimum from 390 to 750 nm, and its place is only rough.", "The lowest plasmon is taken as the first energy at which ε₁ rises through zero with an ε₂ under 2, or under 5 if that zero is sharp. The strongest peak of energy loss can lie far higher. Over 8 eV ε₁ often grazes zero, so the plasmon can be many eV wide, and another zero could have counted. Its energy hasn't been tested against measurement."], "structure": {"cell": {"a": 3.716, "b": 3.875, "c": 3.921}, "sites": [["Sc", "1a", 0, 0, 0], ["Ni", "1g", 0, 0.5, 0.5], ["Rh", "1f", 0.5, 0.5, 0], ["Ir", "1d", 0.5, 0, 0.5]], "relaxed_in": "r²SCAN", "starting_structure": "a calculated one from the Alexandria database"}, "values": {"unscreened_plasma_energy_of_free_electrons_eV": 5.7, "least_unscreened_plasma_energy_over_polarisations_eV": 5.27, "polarisation_of_plasmon_and_onset": "along b", "lowest_plasmon_eV": 11.76, "interband_onset_eV": null, "reflectance_percent": {"450 nm": 58, "550 nm": 58, "633 nm": 58, "650 nm": 60}, "permittivity_at_633_nm": {"ε1": -5.4, "ε2": 18}, "dip_in_reflectance": {"wavelength_nm": 600, "reflectance_percent": 55}, "interband_ε2": {"0.5 eV": 42, "0.75 eV": 57, "1 eV": 66, "1.25 eV": 60, "1.5 eV": 33, "2 eV": 18, "3 eV": 16, "5 eV": 8.9}, "plasmonic_quality_−ε1/ε2_at_633_nm": 0.29, "colour_CIELAB": {"L*": 81, "a*": -2, "b*": 0, "C*": 2}, "sunlight_absorbed_by_an_opaque_piece_percent": 33, "daylight_through_a_10_nm_film_percent": 20, "width_of_hyperbolic_range_eV": 0.0, "absorption_of_a_small_sphere_in_water_um2_per_um3": {"400 to 700 nm": 13, "700 to 1350 nm": 3.1}, "mean_interband_ε2_from_800_to_2500_nm": 55}, "ground_state": {"method": "r²SCAN", "program": "dft", "energy_above_hull_meV_per_atom": 61, "magnetic_order": "none"}, "notes_on_the_results": {"notes": ["The free electrons' plasma energy is 5.70 eV (5.3 along a, 6.1 along b and 5.7 along c). The plasmon is given for light polarised along b, where the crystal conducts best. That polarisation's ε₁ first rises through zero at 10.10 eV, but with an ε₂ of 2.4 that is too damped to count as a plasmon. With such a loss a zero counts only if its width is under a fifth of its energy, and this one's width is 6.90 eV. The lowest zero that is sharp, or has little loss, is the plasmon at 11.76 eV.", "Up to 8 eV, the mean ε₂ of the transitions between bands has local peaks of 67 at 1.1 eV and 25 at 2.4 eV. For light polarised along b, the ε₂ of the transitions between bands is already over 1 at 0.3 eV, the lowest energy that is looked at, so no onset is given. A clear window, in which it stays under 1 just above the plasmon, is looked for only where the plasmon lies under 5 eV.", "At 633 nm, by axis, ε is 1.3 + 15i along a, −11 + 21i along b and −6.3 + 20i along c. Depending on the polarisation, it reflects 47% along a, 66% along b and 60% along c, a contrast of 19 points.", "The absorption of a small sphere of it in water has no strong, clear peak between 0.5 and 5 eV, but rises to 55 μm² per μm³ by 5 eV. The sphere's plasmon needs ε₁ near −3.5 and a small ε₂.", "From 1.93 eV to 2.49 eV, ε₁ is negative for one polarisation and positive for another, and that is the widest of several such stretches. But to count as hyperbolic it has to be larger in size than ε₂ in both, and no such range is 0.05 eV wide. Within that stretch it comes nearest at 2.08 eV, where ε is 7.7 + 15i along a, −9.5 + 20i along b and −3.6 + 21i along c."]}, "run_times": {"this_property": ["r²SCAN single point with independent-particle optics (4 atoms, 1,024 k-points, 72 bands, k·p interpolation between the k-points): 68 s on 4 vCPUs (AMD EPYC)."]}}